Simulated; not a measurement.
{"formula": "Fr2KScBr6", "space_group": "Fm-3m", "property": "relaxed structure and formation energy", "method": {"name": "r²SCAN+rVV10", "program": "dft", "known_error": "On compounds with a large volume per atom in our tests, it missed measured formation enthalpies by 0.06 eV per atom and volumes by 1.7% on average."}, "notes": ["A learned potential took the relaxation's first steps, and DFT finished it. No distortion of lower symmetry was looked for, except any that an order of spins or orbitals brings, so the crystal may be unstable against one.", "The values with spin–orbit coupling rest on a further run, with no atom moved. All the others leave it out.", "The hull is built from a list of measured and predicted phases of these elements, in the same method. Most of those were relaxed by a learned potential and then loosely by DFT, which in a few left the potential's cell as it was.", "Our list of phases has no other structure of this formula, so none was compared.", "Nearly all the compounds of Fr from which the hull is built are copies of like elements' compounds, so a missing competing phase is likelier than usual.", "Francium has no stable isotope, so this crystal is radioactive.", "The gap of a halide in r²SCAN+rVV10 is typically 25 to 35% too narrow, by our tests."], "values": {"formation_energy_eV_per_atom": -2.032, "energy_above_hull_meV_per_atom": 4, "band_gap_eV": 3.7, "gap_is_direct": false, "least_direct_gap_eV": 3.71, "density_g_per_cm3": 4.51, "volume_Å3_per_atom": 37.13, "magnetic_order": "none", "formation_energy_with_spin_orbit_eV_per_atom": -2.028, "band_gap_with_spin_orbit_eV": 3.6, "least_direct_gap_with_spin_orbit_eV": 3.64, "dimensions_of_bonding": 3, "is_polar": false, "nearest_neighbours_Å": {"Sc–Br": 2.64, "K–Br": 3.07, "Fr–Br": 4.04}, "neighbours": {"Fr": "12 Br at 4.04 Å [FrBr₁₂ cuboctahedron]", "K": "6 Br at 3.07 Å [KBr₆ octahedron]", "Sc": "6 Br at 2.64 Å [ScBr₆ octahedron]", "Br": "1 Sc at 2.64 Å, 1 K at 3.07 Å and 4 Fr at 4.04 Å"}, "lowest_mixture_of_other_formulas": [{"formula": "Fr3Sc2Br9", "space_group": "P6_3/mmc", "share_of_atoms": 0.7, "formation_energy_eV_per_atom": -2.058, "structure_is_by_analogy": true}, {"formula": "KBr", "space_group": "Fm-3m", "share_of_atoms": 0.2, "formation_energy_eV_per_atom": -1.979, "structure_is_from": "the Materials Project"}, {"formula": "FrBr", "space_group": "Pm-3m", "share_of_atoms": 0.1, "formation_energy_eV_per_atom": -1.992, "structure_is_by_analogy": true}], "energy_above_that_mixture_meV_per_atom": 4}, "structure": {"cell": {"a": 11.41}, "sites": [["Fr", "8c", 0.25, 0.25, 0.25], ["K", "4a", 0, 0, 0], ["Sc", "4b", 0.5, 0.5, 0.5], ["Br", "24e", 0.269, 0, 0]], "relaxed_in": "r²SCAN+rVV10", "before_relaxation": {"source": "a guess, made by putting other elements into another crystal's structure, with its cell estimated from like compounds, by learned potentials and a fit to DFT's volumes", "space_group": "Fm-3m", "cell": {"a": 11.6}, "sites": [["Fr", "8c", 0.25, 0.25, 0.25], ["K", "4a", 0, 0, 0], ["Sc", "4b", 0.5, 0.5, 0.5], ["Br", "24e", 0.2698, 0, 0]]}}, "notes_on_the_results": {"notes": ["The formation energy is relative to bcc Fr (a calculated form, as the solid has never been made), bcc K, hcp Sc (ferromagnetic in r²SCAN+rVV10, unlike the real metal; the moments lower that metal by about 40 meV per Sc atom) and solid Br₂.", "The relaxed crystal is itself among the listed phases, one built by analogy with a form of Cs₂KScBr₆.", "No moments survive from a start with parallel spins.", "The band gap is indirect, from Γ to X. The least direct gap lies at X."]}, "run_times": {"relaxation_and_ground_state": ["The learned potential PET-MAD, first guess at the structure, which DFT may not use (10 atoms): 20 s on 4 vCPUs (AMD EPYC).", "r²SCAN+rVV10 single point, 2 runs (10 atoms): 29 s (16 k-points) and 54 s (3×3×3 k-mesh, spin-polarised) on 4 vCPUs (Intel Xeon).", "r²SCAN+rVV10 relaxation (10 atoms, 3×3×3 k-mesh, 6 steps): 88 s on 4 vCPUs (Intel Xeon).", "r²SCAN+rVV10 relaxation (10 atoms, 5×5×5 k-mesh, 2 steps): 15 s on 16 vCPUs (Intel Xeon).", "r²SCAN+rVV10 single point with band energies, 2 runs (10 atoms, 3×3×3 k-mesh): 32 s (bands at 12 k-points) and 35 s (bands at 22 k-points) on 4 vCPUs (Intel Xeon).", "r²SCAN+rVV10+SOC single point with band energies (10 atoms, 16 k-points, bands at 9 k-points): 50 s on 16 vCPUs (Intel Xeon).", "Together these used 35 vCPU-minutes."]}}